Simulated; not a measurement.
{"formula": "C24H28Nd2O26", "space_group": "P-1", "property": "band gap under pressure", "method": {"name": "r²SCAN+rVV10, from cells of slightly less and more volume with the shape and atoms relaxed, at 0 K", "program": "our DFT code", "known_error": "In our tests of r²SCAN on nine mostly stiff crystals without moments, the gap's dE/d ln V was on average 1.0 eV from the measured one and its dE/dP 7 meV per GPa, though a soft crystal's error per GPa can be many times that; none of those tests used our PAW files with 4f in the core."}, "notes": ["Its molecules, chains or layers are only weakly bound to one another, so the modulus, and any slope per GPa, is rough.", "With 4f held in the core, the band edges are those of the other electrons, and the real crystal may have a 4f level between them.", "The remaining notes are on the crystal's structure and ground state.", "Nd is calculated as trivalent, with its 4f electrons held in the core, so their moment and levels are left out. Its PAW file is pslibrary's, regenerated with an added f projector that was set by agreement with VASP.", "The gap in r²SCAN+rVV10 is usually too narrow, but the 4f levels that are left out, above all Pr's and Tb's, can really lie inside a wide gap, and make the real one narrower still."], "caution": "Some of these results are doubtful; see the notes after them.", "values": {"gap_slope_with_pressure_meV_per_GPa": -39.7, "gap_slope_with_log_volume_eV": 0.92, "least_direct_gap_slope_with_log_volume_eV": 0.7, "hydrostatic_bulk_modulus_GPa": 23.3}, "structure": {"cell": {"a": 7.926, "b": 9.677, "c": 10.846, "alpha": 74.76, "beta": 74.22, "gamma": 75.6}, "sites": [["Nd", "2i", 0.0429, 0.297, 0.1421], ["H", "2i", 0.0225, 1.017, 0.7427], ["H", "2i", -0.0129, 0.4605, 0.7204], ["H", "2i", 0.0869, 0.1452, 0.5188], ["H", "2i", 0.1449, 0.9734, 0.1398], ["H", "2i", 0.1843, 0.7705, 0.5399], ["H", "2i", 0.2398, 0.79, 0.9691], ["H", "2i", 0.2296, 0.5566, 0.0878], ["H", "2i", 0.2607, 0.4547, 0.4095], ["H", "2i", 0.3186, 0.6639, 0.89], ["H", "2i", 0.3099, 0.0248, 0.9521], ["H", "2i", 0.3326, 0.4379, 0.1905], ["H", "2i", 0.3695, 0.9649, 0.7381], ["H", "2i", 0.4627, 0.8923, 0.9344], ["H", "2i", 0.447, 0.7866, 0.2201], ["C", "2i", 0.2154, 0.3299, 0.8592], ["C", "2i", 0.2272, 0.4047, 0.6164], ["C", "2i", 0.2785, 0.1394, 0.3157], ["C", "2i", 0.3107, 0.3346, 0.7215], ["C", "2i", 0.3171, 0.0481, 0.5464], ["C", "2i", 0.327, 0.4033, 0.4897], ["C", "2i", 0.3914, 0.6594, 0.6716], ["C", "2i", 0.3915, 0.0675, 0.4107], ["C", "2i", 0.4077, 0.7264, 0.4289], ["C", "2i", 0.4265, 0.9806, 0.6337], ["C", "2i", 0.4922, 0.6601, 0.5351], ["C", "2i", 0.4904, 0.2679, 0.698], ["O", "2i", 0.0333, 0.0357, 0.171], ["O", "2i", 0.0537, 0.4707, 0.63], ["O", "2i", 0.1112, 0.4431, 0.8948], ["O", "2i", 0.1149, 0.1942, 0.3592], ["O", "2i", 0.1414, 0.0936, 0.595], ["O", "2i", 0.2145, 0.6986, 0.9592], ["O", "2i", 0.223, 0.7093, 0.6885], ["O", "2i", 0.2389, 0.2135, 0.9441], ["O", "2i", 0.2216, 0.4673, 0.1575], ["O", "2i", 0.2332, 0.7873, 0.444], ["O", "2i", 0.3379, 0.1501, 0.1936], ["O", "2i", 0.3412, 0.9194, 0.9845], ["O", "2i", 0.4676, 0.6136, 0.7665]], "relaxed_in": "r²SCAN+rVV10", "starting_structure": "a measured one from the Crystallography Open Database"}, "ground_state": {"method": "r²SCAN+rVV10", "program": "our DFT code", "energy_above_hull_meV_per_atom": 114, "band_gap_eV": 2.14, "magnetic_order_without_4f_moments": "none"}, "notes_on_the_results": {"notes": ["With 2% less and more volume (steps of 0.02 in ln V), and the shape and atoms relaxed, the pressure changes by +0.49 and −0.44 GPa, which is a bulk modulus of 23.3 GPa. Each 1% of volume changes a by 0.35%, b by 0.74% and c by 0.30%, and the angles too.", "The r²SCAN+rVV10 gap changes by −18 meV when squeezed and by +19 meV when stretched, so dE/d ln V is 0.92 eV and dE/dP is −39.7 meV per GPa.", "The least direct gap changes by −12 meV when squeezed and by +16 meV when stretched, so its dE/d ln V is 0.70 eV and its dE/dP is −29.9 meV per GPa.", "A slope of under 1 eV in the volume is within the method's error, so even its sign is unsure."]}, "run_times": {"this_property": ["Our DFT code, r²SCAN+rVV10 relaxation in a fixed cell, 11 runs (80 atoms, 60 k-points): from 49 s (1 step) to 2.6 min (8 steps) on 16 vCPUs (AMD EPYC), summing to 19 min.", "Our DFT code, r²SCAN+rVV10 single point with band energies, 3 runs (80 atoms): from 20 s (12 k-points, bands at 30 k-points) to 25 s (18 k-points, bands at 30 k-points) on 16 vCPUs (AMD EPYC), summing to 70 s.", "Together these used 5.4 vCPU-hours."]}}